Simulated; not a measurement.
{"formula": "Na2Bi2PaSe6", "space_group": "C2/m", "property": "refractive index and optical absorption", "method": {"name": "r²SCAN+rVV10 by independent particles, moved to HSE06's gap, without excitons, local fields, phonons or spin–orbit coupling", "program": "dft", "known_error": "In our test on PbTe, whose gap spin–orbit coupling nearly closes, this method falsely made it a solar cell of 28% efficiency."}, "notes": ["Spin–orbit coupling, which is left out, splits a partly filled f shell, and may change the gap and this spectrum markedly.", "The onsets share the error of HSE06's gap. We have no test on such magnets, and in our tests on four magnetic dioxides of actinides HSE06 missed the measured gap by 0.3 eV on average.", "Coordinates of k are in the reciprocal axes of the conventional cell.", "The remaining notes are on the crystal's structure and ground state.", "Few compounds of Pa have been made, so a missing competing phase is likelier than usual.", "A partly filled 5f shell has several states in r²SCAN, and a calculation can end in one that is up to 0.1 eV per atom above the lowest, with another gap and another ranking of the magnetic orders.", "r²SCAN puts the filled 5f levels of protactinium too high and the empty ones too low, so the real gap may be much wider than r²SCAN's.", "The ground state's two gaps alone don't show whether spin–orbit coupling has inverted the bands.", "With spin–orbit coupling a gap in r²SCAN+rVV10 is usually too narrow, unless the bands are inverted, so it needn't be nearer the real one than the gap without.", "r²SCAN+rVV10 can choose the wrong magnetic order, or give one to a crystal that really has none."], "caution": "Some of these results are doubtful; see the notes after them.", "structure": {"cell": {"a": 7.274, "b": 12.524, "c": 7.332, "beta": 109.99}, "sites": [["Na", "4g", 0, 0.1708, 0], ["Bi", "4h", 0, 0.3319, 0.5], ["Pa", "2c", 0, 0, 0.5], ["Se", "4i", 0.2402, 0, 0.2623], ["Se", "8j", 0.2447, 0.1647, 0.7377]], "relaxed_in": "r²SCAN+rVV10", "starting_structure": "a calculated one from the Alexandria database"}, "values": {"refractive_index_at_long_wavelengths": 2.65, "electronic_permittivity": 7.0, "refractive_index_at_589_nm": 2.84, "refractive_index_at_589_nm_by_polarisation": {"perpendicular to the ab plane": 2.6, "along b": 2.95, "along a": 2.97}, "birefringence_at_long_wavelengths": 0.279, "birefringence_at_589_nm": 0.371, "abbe_number": null, "onset_of_direct_absorption_at_1_per_μm_eV": 2.3, "onset_above_band_gap_eV": 0.17, "onset_of_direct_absorption_at_10_per_μm_eV": 4.03, "direct_absorption_at_589_nm_per_μm": 0, "efficiency_of_an_ideal_solar_cell_0.5_μm_thick_by_direct_absorption_percent": 9.7}, "ground_state": {"method": "r²SCAN+rVV10", "program": "dft", "energy_above_hull_meV_per_atom": 16, "magnetic_order": "ferromagnetic", "kind_of_order_is_decided_in_this_method": false}, "notes_on_the_results": {"notes": ["Spin–orbit coupling takes much of r²SCAN+rVV10's gap, so this spectrum, which lacks it, may be far from the real one.", "Every transition is moved up by 1.34 eV, which makes the least direct gap 2.15 eV, as in HSE06. The band gap in HSE06 is 2.13 eV, and without a phonon or the flip of a spin nothing is absorbed between the two.", "The transition across r²SCAN+rVV10's least direct gap, at the zone-boundary point k = (0.5, 0.5, −0.5), is forbidden or nearly so: its Kane energy 2|p|²/m is under 0.01 eV. The first transition at that point whose mean Kane energy is 1 eV or more lies 2.23 eV higher.", "Some polarisation reaches 1 per μm at 2.26 eV, but from 3.27 to 3.68 eV none does, and only at 3.75 eV do they all. The first polarisation lies along b and the last perpendicular to the ab plane, 90° apart. In between, the strongest absorption falls back to 0.45 per μm, at 3.41 eV.", "Up to 9 eV, the mean ε₂, smoothed by 0.1 eV, has peaks of 0.23 at 2.4 eV, 18 at 4.8 eV and 6.0 at 8.5 eV.", "The mean index rises by 0.1246 from 656 to 486 nm, for an Abbe number of 14.8, which doesn't count, since the crystal absorbs at or near those wavelengths.", "Sunlight (AM1.5G) offers 12.0 mA/cm² above the band gap of 2.13 eV, of which a film 500 nm thick on a mirror, with no reflection at its front, absorbs 5.8. With only the radiative loss of a perfect absorber with that gap, a film's efficiency would be 9.7%. That is as uncertain as the absorption near the edge.", "The shift exceeds the gap that it corrects, so the strength of the absorption near the edge is uncertain. Where that absorption is strong, the index is uncertain too, even at long wavelengths. In a magnet one shift for all transitions is crude, and those within an ion's own shell, which colour many such crystals, are missing. With Bi and Pa, spin–orbit coupling could lower the edge by anything from almost nothing to about 1.2 eV, and no value from this spectrum is corrected for that. If p, d or f levels of Bi and Pa form a band edge, spin–orbit coupling mixes them, which can brighten a weak or forbidden transition, though not one that parity forbids, and can shrink the spread between polarisations. r²SCAN+rVV10 misplaces the f levels of Pa, so the transitions from or to them are unreliable.", "A weaker band lies below the main absorption, and the onset at 1 per μm may be either's.", "The remaining notes are on the crystal's structure and ground state.", "The ground state's moments on protactinium are the spins alone, without the orbital moments that spin–orbit coupling brings. The real moments on protactinium, and their order, may be quite different, or they may vanish.", "The magnetic order is undecided, since the lowest states are too close to rank with confidence. The spins lie 7.2 Å or more apart and hardly couple, so they would be paramagnetic at all but the lowest temperatures."]}, "run_times": {"this_property": ["HSE06 single point with band energies, 2 runs (11 atoms, 3×3×3 k-mesh, bands at 7 k-points, spin-polarised): 6.0 to 6.7 min each on 16 vCPUs (Intel Xeon).", "PBEsol+U single point, 2 runs (11 atoms, 8 k-points, spin-polarised): 15 to 18 s each on 4 vCPUs (Intel Xeon).", "PBEsol+U search for the lowest filling of the orbitals (11 atoms, 8 k-points, spin-polarised, light settings): 12 s on 4 vCPUs (Intel Xeon).", "r²SCAN+rVV10 single point with independent-particle optics, 2 runs (11 atoms, 120 k-points, spin-polarised): 37 s (1 k-point for the optics, 30 empty bands) and 5.1 min (68 empty bands, k·p interpolation between the k-points) on 16 vCPUs (AMD EPYC).", "Together these used 5.0 vCPU-hours."]}}